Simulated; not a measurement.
{"formula": "Nb3Co8Pt", "space_group": "P3m1", "property": "orbital make-up of the electronic states", "method": {"name": "r²SCAN, with Löwdin's projections of the states", "program": "our DFT code", "known_error": "In our tests on 61 crystals, our DFT code and VASP agreed within 0.05 eV on a centre and 1 point on a share nine times in ten, but another choice of orbitals often changes a share by 10 to 60% of itself, and typically moves a centre by 0.1 eV, or by 0.3 for an early metal's d and 0.7 for a metal's p."}, "notes": ["Our DFT code projects the states on free atoms' orbitals, made orthogonal by Löwdin's method, and our own script averages over energy, so counts and shares are approximate.", "A shell's centre is the mean energy of the middle 80% of its filled states, over all its element's atoms, and its marks are the means around their 10% and 90% points. Its count includes its share of the bonds, so a formally empty shell has one too.", "Energies are from the Fermi level, and states are counted down to −12 eV, or −17 for Nb 4d. A shell may have gaps between its marks, so its centre is a mean and needn't be a level. Weight in a distant band can pull a mark far out, and the centre too.", "Densities of states are of both spins, and are converged to about 5%, except beside narrow peaks and in dips. Those at the Fermi level are averaged over about 0.1 eV, so beside a steep edge they take in its tail.", "The rest of the states lies in shells that aren't named, such as most elements' outer s, or in no orbital, as between the atoms. Most metals' empty p shells aren't projected on, so their neighbours' counts and shares take in part of that weight.", "These states are calculated without spin–orbit coupling, which would split Pt 5d.", "The remaining notes are on the crystal's structure and ground state.", "r²SCAN puts the magnetic metals Cr, Fe and Co too low in energy beside many of their compounds, so one that has been made can seem unstable, most of all where that element is among its competing phases.", "r²SCAN can give a metal moments that are too large, or that the real one lacks, and can choose the wrong order."], "structure": {"cell": {"a": 4.761, "c": 7.8}, "sites": [["Nb", "1a", 0, 0, 0], ["Nb", "1a", 0, 0, 0.3789], ["Nb", "1b", "1/3", "2/3", 0.5167], ["Co", "1c", "2/3", "1/3", 0.4443], ["Co", "1c", "2/3", "1/3", 0.9447], ["Co", "3d", 0.4964, 0.5036, 0.1937], ["Co", "3d", 0.8357, 0.1643, 0.6951], ["Pt", "1b", "1/3", "2/3", 0.8839]], "relaxed_in": "r²SCAN", "starting_structure": "a calculated one from the Alexandria database"}, "values": {"filled_shells": {"Nb 4d": {"electrons_per_atom": 4.4, "centre_eV": -2.49, "lower_mark_eV": -5.3, "upper_mark_eV": -0.3}, "Co 3d": {"electrons_per_atom": 7.7, "centre_eV": -2.85, "lower_mark_eV": -4.8, "upper_mark_eV": -0.9}, "Pt 5d": {"electrons_per_atom": 8.9, "centre_eV": -3.95, "lower_mark_eV": -5.6, "upper_mark_eV": -1.5}}, "states_at_the_fermi_level_per_eV_per_atom": 0.95, "mean_states_per_eV_per_atom_in_ranges_from_the_fermi_level": {"−1.5 to 0 eV": 0.96, "−0.3 to 0 eV": 1.09, "0 to 0.3 eV": 1.12, "0 to 1.5 eV": 1.01}, "shares_at_the_fermi_level_percent": {"Co 3d": 61, "Nb 4d": 28, "Pt 5d": 3, "the rest": 8}, "states_at_the_fermi_level_per_eV_per_atom_of_its_element": {"Nb 4d": 1.07, "Co 3d": 0.88, "Pt 5d": 0.34}}, "ground_state": {"method": "r²SCAN", "program": "our DFT code", "energy_above_hull_meV_per_atom": 8, "magnetic_order": "ferromagnetic"}, "notes_on_the_results": {"notes": ["Within 1.5 eV of the Fermi level the density of states, per eV and atom and averaged over about 0.1 eV, is highest (1.26) at −0.25 eV. Within 1.5 eV of the Fermi level it is lowest (0.70) at −0.80 eV."]}, "run_times": {"this_property": ["Our DFT code, r²SCAN single point with density of states (12 atoms, 405 k-points, 2,304-point k-mesh for the density of states, spin-polarised): 1.9 min on 16 vCPUs (AMD EPYC)."]}}